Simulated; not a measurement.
{"formula": "Nb4InC3", "space_group": "P6_3/mmc", "property": "Bader charges", "method": {"name": "r²SCAN, with Bader's analysis of the density", "program": "our DFT code", "known_error": "In our tests on over 100 crystals, our DFT code's and VASP's mean charges of an element differed by 0.01 e in the median, and by about 0.3 e at most, in perchlorates, where our DFT code's match a calculation with all the electrons."}, "notes": ["Sites are numbered by element in the order of the structure's list, and are given only where an element's atoms differ by 0.05 e or more.", "A Bader charge is not an oxidation state: in a salt it's usually smaller, and in an alloy it also counts how the atoms share the space.", "Our own script averages the atoms' charges, and gives any maximum of the density on a bond between two like atoms of a non-metal or metalloid to those atoms.", "Electrons between the atoms, as in an electride, count as an atom's unless the density has a maximum there."], "structure": {"cell": {"a": 3.163, "c": 24.953}, "sites": [["Nb", "4e", 0, 0, 0.1518], ["Nb", "4f", "1/3", "2/3", 0.0535], ["In", "2c", "1/3", "2/3", 0.25], ["C", "2a", 0, 0, 0], ["C", "4f", "1/3", "2/3", 0.6052]], "relaxed_in": "r²SCAN", "starting_structure": "a calculated one from the Open Quantum Materials Database"}, "values": {"mean_charges_e": {"Nb": 1.51, "In": -0.49, "C": -1.85}, "charges_of_unlike_sites_e": {"Nb1": 1.2, "Nb2": 1.82, "C1": -1.81, "C2": -1.86}, "mean_basin_volumes_Å3": {"Nb": 12.7, "In": 22.9, "C": 11.5}}, "ground_state": {"method": "r²SCAN", "program": "our DFT code", "energy_above_hull_meV_per_atom": 0, "magnetic_order": "none"}, "run_times": {"this_property": ["Our DFT code, r²SCAN single point with Bader charges (16 atoms, 512 k-points): 34 s on 4 vCPUs (AMD EPYC)."]}}